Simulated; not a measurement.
{"formula": "V3SiC", "space_group": "Cmcm", "property": "phonon spectrum", "method": {"name": "harmonic phonons by finite displacements in r²SCAN", "program": "The DFT code for the forces and phonopy 4.13 for the interpolation, with our own scripts for the force constants and sums", "known_error": "In our tests on crystals that r²SCAN makes metals without moments, the entropy at 298 K was typically 2% from the measured one and at worst 13% too low (13 crystals), the highest optical frequency at Γ, without any longitudinal shift, typically 4% and at worst 14% (14), and the zone's boundary wasn't tested."}, "notes": ["The force constants are from frozen waves at 14 distinct wavevectors, on a superlattice that is at least 12 Å across.", "The electrons are smeared by 0.15 eV, which weakens any anomaly that comes from the Fermi surface.", "The sums over the modes are given whether or not the crystal survives to each temperature, and leave out anharmonicity, thermal expansion and the electrons' part.", "The k-points can move a metal's low modes far: in our tests a denser mesh raised one by half in one metal, and made a large imaginary one real in another.", "An instability that the Fermi surface causes between the calculated wavevectors could be missed, as could a weak one to a uniform strain.", "The Debye temperature is that of a Debye spectrum with the same mean frequency, and can lie far from the usual one, which rests on the sound waves.", "The dispersion's lines are in the reciprocal axes of the conventional cell, and run from Γ up to the wave that doubles the primitive cell. A point with * is interpolated, which is least sure for the lowest branches, and can make a real mode imaginary.", "Wavevectors q are in the reciprocal axes of the conventional cell. After ≡ comes the shortest equivalent one."], "caution": "The crystal's structure or ground state is in some doubt; see the notes after the results.", "values": {"has_imaginary_modes": false, "highest_frequency_cm-1": 726, "optical_frequencies_at_gamma_cm-1": [167, 183, 205, 212, 221, 228, 234, 239, 243, 250, 250, 262, 277, 324, 345, 384, 390, 390, 398, 422, 432, 607, 620, 658, 672, 714, 726], "frequencies_at_zone_boundary_cm-1": {"q = (0, 0, 1/2)": [96, 96, 110, 110, 171, 171, 231, 231, 234, 234, 235, 235, 255, 255, 271, 271, 329, 329, 388, 388, 389, 389, 423, 423, 614, 614, 664, 664, 717, 717], "q = (1, 0, 1/2) ≡ (0, 1, 1/2)": [118, 118, 172, 172, 183, 183, 208, 208, 219, 219, 245, 245, 263, 263, 270, 270, 317, 317, 395, 395, 403, 403, 422, 422, 594, 594, 636, 636, 713, 713], "q = (1/2, 1/2, 0)": [134, 167, 198, 203, 218, 218, 230, 246, 250, 263, 271, 272, 284, 287, 311, 325, 334, 350, 392, 398, 402, 423, 426, 430, 612, 615, 642, 644, 712, 715], "q = (1, 0, 0) ≡ (0, 1, 0)": [136, 140, 140, 163, 163, 186, 186, 215, 229, 230, 232, 244, 255, 266, 269, 274, 305, 354, 391, 398, 404, 407, 416, 430, 586, 605, 634, 640, 715, 717], "q = (1/2, 1/2, 1/2)": [152, 152, 201, 201, 224, 224, 248, 248, 255, 255, 277, 277, 285, 285, 311, 311, 338, 338, 395, 395, 411, 411, 430, 430, 613, 613, 642, 642, 708, 708]}, "dispersion_cm-1": {"(ζ, 0, 0)": {"ζ = 0": [0, 0, 0, 168, 183, 205, 212, 221, 228, 234, 239, 243, 250, 250, 262, 277, 324, 345, 384, 389, 390, 398, 422, 432, 607, 620, 658, 672, 714, 726], "ζ = 1/2": [135, 171, 205, 213, 215, 219, 221, 234, 254, 257, 269, 277, 280, 303, 304, 324, 333, 348, 391, 401, 402, 422, 425, 432, 611, 616, 639, 646, 711, 715], "ζ = 1": [136, 140, 140, 163, 163, 186, 186, 215, 229, 230, 232, 244, 255, 266, 269, 274, 305, 354, 391, 398, 404, 407, 416, 430, 586, 605, 634, 640, 715, 717]}, "(0, ζ, 0)": {"ζ = 0": [0, 0, 0, 168, 183, 205, 212, 221, 228, 234, 239, 243, 250, 250, 262, 277, 324, 345, 384, 389, 390, 398, 422, 432, 607, 620, 658, 672, 714, 726], "ζ = 1/2": [75, 94, 116, 172, 176, 195, 197, 198, 222, 235, 241, 243, 249, 262, 267, 279, 323, 350, 389, 391, 394, 404, 419, 430, 597, 613, 645, 658, 716, 722], "ζ = 1": [136, 140, 140, 163, 163, 186, 186, 215, 229, 230, 232, 244, 255, 266, 269, 274, 305, 354, 391, 398, 404, 407, 416, 430, 586, 605, 634, 640, 715, 717]}, "(0, 0, ζ)": {"ζ = 0": [0, 0, 0, 168, 183, 205, 212, 221, 228, 234, 239, 243, 250, 250, 262, 277, 324, 345, 384, 389, 390, 398, 422, 432, 607, 620, 658, 672, 714, 726], "ζ = 1/4*": [47, 56, 94, 142, 157, 217, 219, 222, 227, 232, 239, 244, 245, 259, 262, 276, 324, 339, 385, 389, 390, 394, 422, 428, 609, 618, 659, 669, 715, 722], "ζ = 1/2": [96, 96, 110, 110, 171, 171, 231, 231, 234, 234, 235, 235, 255, 255, 271, 271, 329, 329, 388, 388, 389, 389, 423, 423, 614, 614, 664, 664, 717, 717]}}, "density_of_states": {"bin_width_cm-1": 40, "percent_of_modes": [0, 0, 2, 5, 8, 14, 17, 9, 4, 8, 13, 0, 0, 0, 0, 9, 4, 6, 0]}, "mean_frequency_cm-1": 355, "mean_frequency_by_element_cm-1": {"V": 264, "Si": 359, "C": 624}, "debye_temperature_of_the_mean_frequency_K": 681, "widest_gap_cm-1": 151, "branch_groups": [{"branches": 18, "range_cm-1": [0, 377], "kinetic_energy_percent": {"V": 88}}, {"branches": 6, "range_cm-1": [384, 435], "kinetic_energy_percent": {"Si": 72, "V": 27}}, {"branches": 4, "range_cm-1": [586, 672], "kinetic_energy_percent": {"C": 93}}, {"branches": 2, "range_cm-1": [708, 726], "kinetic_energy_percent": {"C": 90}}], "zero_point_energy_meV_per_atom": 66.0, "vibrational_free_energy_meV_per_atom": {"50 K": 66, "100 K": 65, "200 K": 58, "298 K": 43, "600 K": -38, "1000 K": -201}, "vibrational_entropy_J_per_K_mol_atoms": {"50 K": 0.4, "100 K": 3.1, "200 K": 10.8, "298 K": 17.7, "600 K": 32.8, "1000 K": 45.0}, "isochoric_heat_capacity_J_per_K_mol_atoms": {"50 K": 1.4, "100 K": 7.0, "200 K": 15.3, "298 K": 19.3, "600 K": 23.2, "1000 K": 24.3}, "isochoric_specific_heat_at_298_K_J_per_g_K": 0.501, "mean_on_site_force_constant_N_per_m": {"V": 238, "Si": 226, "C": 286}, "rms_displacement_along_one_axis_at_298_K_Å": {"V": 0.059, "Si": 0.061, "C": 0.061}, "rms_displacement_along_one_axis_at_0_K_Å": {"V": 0.038, "Si": 0.044, "C": 0.05}, "rms_displacement_by_axis_at_298_K_Å": {"V": {"a": 0.054, "b": 0.063, "c": 0.058}, "Si": {"a": 0.062, "b": 0.062, "c": 0.058}, "C": {"a": 0.06, "b": 0.062, "c": 0.061}}}, "structure": {"cell": {"a": 3.046, "b": 9.691, "c": 7.759}, "sites": [["V", "4c", 0, 0.0475, 0.25], ["V", "8f", 0, 0.3656, 0.0499], ["Si", "4c", 0, 0.7464, 0.25], ["C", "4a", 0, 0, 0]], "relaxed_in": "r²SCAN", "starting_structure": "a calculated one, made by putting other elements into a structure from the Materials Project or the Crystallography Open Database and relaxing it with the learned potential PET-OMat"}, "ground_state": {"method": "r²SCAN", "program": "dft", "energy_above_hull_meV_per_atom": 26, "magnetic_order": "none"}, "notes_on_the_results": {"notes": ["The zone's boundary is listed only where a wave doubles the cell. The softest mode there has 82% of its kinetic energy on V and 12% on Si, and moves the atoms mostly along b.", "The remaining notes are on the crystal's structure and ground state.", "The crystal lies 26 meV per atom above another structure of this formula, one built by analogy with a form of Ce₃SiC, in space group Pnma."]}, "run_times": {"this_property": ["r²SCAN single point, 101 runs: from 13 s (10 atoms, 768 k-points) to 13 min (40 atoms, 192 k-points) on 16 vCPUs, summing to 5.5 h.", "phonopy, phonon spectrum and thermal properties from given force constants (10 atoms): 1 s on 4 vCPUs (AMD EPYC).", "phonopy, phonon density of states from given force constants (10 atoms): 1 s on 4 vCPUs (AMD EPYC).", "phonopy, phonon dispersion from given force constants (10 atoms): 2 s on 4 vCPUs (AMD EPYC).", "Together these used 87 vCPU-hours."]}}